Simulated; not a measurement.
{"formula": "Ca4Bi6O13", "space_group": "Amm2", "property": "Seebeck coefficient against doping and temperature", "of": {"carriers": "electrons"}, "method": {"name": "Boltzmann equation at a constant relaxation time, on HSE06's bands with spin–orbit coupling, as our own script fitted them to its levels and r²SCAN's", "program": "The DFT code and BoltzTraP2 26.3.1", "known_error": "In our only tests with gaps over 1 eV in r²SCAN, on three oxides and TiCoSb, whose gaps reach 2.2 eV, it fell short of all 14 measured coefficients, typically by a third."}, "notes": ["BoltzTraP2 interpolated the bands from 669 k-points that symmetry leaves distinct, and misses further points near the edges by about 2 meV.", "Each mass is that of one parabolic band with as many electrons and the same conductivity or Seebeck coefficient.", "While one sign of carrier conducts, the coefficient depends on how the relaxation time changes with energy, and not on its length. The second set of values has scattering in proportion to the density of states, which in doped crystals missed measurements by more, nearly always falling short, and sometimes had the wrong sign.", "The highest power factor is sought among the dopings of 10¹⁷ to 10²¹ per cm³ that give the coefficient the carriers' own sign, and leave the Fermi level within 0.5 eV of the gap.", "Doping only moves the Fermi level in the static crystal's bands, which is crude at 10²¹ per cm³. Phonon drag and polarons are left out, and whether the crystal can be so doped or so heated isn't calculated.", "The remaining notes are on the crystal's structure and ground state.", "With spin–orbit coupling a gap in r²SCAN is usually too narrow, so it needn't be nearer the real one than the gap without."], "caution": "Some of these results are doubtful; see the notes after them.", "values": {"net_doping_per_cm3": [1e+18, 1e+19, 1e+20, 1e+21], "seebeck_coefficient_microvolt_per_K": {"300 K": [-540, -341, -141, -22], "600 K": [-598, -399, -202, -37], "900 K": [-633, -435, -237, -53]}, "seebeck_coefficient_with_scattering_by_density_of_states_microvolt_per_K": {"300 K": [-525, -327, -128, -41], "600 K": [-578, -379, -180, -47], "900 K": [-613, -415, -217, -50]}, "seebeck_coefficient_by_axis_microvolt_per_K": {"a": {"300 K": [-542, -343, -143, -23], "600 K": [-600, -402, -204, -39], "900 K": [-636, -438, -240, -54]}, "b": {"300 K": [-442, -243, -57, -29], "600 K": [-529, -333, -158, -212], "900 K": [-698, -504, -346, -319]}, "c": {"300 K": [-515, -317, -122, 42], "600 K": [-566, -367, -167, 40], "900 K": [-589, -391, -190, 17]}}, "conductivity_over_relaxation_time_1e18_per_ohm_m_s": {"300 K": [0.059, 0.6, 6.4, 51], "600 K": [0.062, 0.62, 6.2, 49], "900 K": [0.059, 0.59, 5.9, 46]}, "conductivity_over_relaxation_time_by_axis_1e18_per_ohm_m_s": {"a": {"300 K": [0.16, 1.6, 18, 150], "600 K": [0.17, 1.7, 17, 140], "900 K": [0.17, 1.7, 17, 140]}, "b": {"300 K": [0.0003, 0.0028, 0.015, 0.085], "600 K": [0.00016, 0.0015, 0.011, 0.13], "900 K": [0.00014, 0.0014, 0.013, 0.31]}, "c": {"300 K": [0.016, 0.16, 1.5, 3.3], "600 K": [0.014, 0.14, 1.3, 3.3], "900 K": [0.011, 0.11, 1.0, 3.2]}}, "fermi_level_above_the_conduction_band_bottom_eV": {"300 K": [-0.1, -0.04, 0.04, 0.3], "600 K": [-0.25, -0.13, 0.01, 0.31], "900 K": [-0.41, -0.23, -0.03, 0.3]}, "conductivity_mass_in_electron_masses": {"300 K": [0.48, 0.47, 0.44, 0.55], "600 K": [0.46, 0.46, 0.46, 0.58], "900 K": [0.48, 0.48, 0.48, 0.61]}, "seebeck_mass_in_electron_masses": {"300 K": [1.4, 1.4, 1.2, 0.72], "600 K": [1.1, 1.1, 1.0, 0.62], "900 K": [0.99, 0.98, 0.94, 0.59]}, "highest_power_factor_over_relaxation_time_1e10_W_per_m_K2_s": {"300 K": 13, "600 K": 26, "900 K": 37}, "doping_at_that_power_factor_per_cm3": {"300 K": 7e+19, "600 K": 2e+20, "900 K": 2e+20}, "seebeck_coefficient_at_that_power_factor_microvolt_per_K": {"300 K": -167, "600 K": -166, "900 K": -173}, "gap_of_these_bands_eV": 2.79}, "structure": {"cell": {"a": 7.229, "b": 17.473, "c": 5.935}, "sites": [["Ca", "8f", 0.2469, 0.2147, 0], ["Bi", "4c", 0.2723, 0, 0.0707], ["Bi", "4d", 0, 0.1118, 0.5495], ["Bi", "4e", 0.5, 0.1136, 0.558], ["O", "2a", 0, 0, 0.168], ["O", "4d", 0, 0.217, 0.7156], ["O", "4e", 0.5, 0.2203, 0.706], ["O", "8f", 0.2433, 0.1536, 0.3559], ["O", "8f", 0.267, 0.0895, 0.8401]], "relaxed_in": "r²SCAN", "starting_structure": "a calculated one from the Materials Project"}, "ground_state": {"method": "r²SCAN", "program": "dft", "energy_above_hull_meV_per_atom": 4, "magnetic_order": "none"}, "notes_on_the_results": {"notes": ["The bands are r²SCAN's, corrected by a fit to HSE06's own levels at 48 k-points. Near the edges the fit misses a point that is left out of it by about 11 meV, on average.", "The bands have a gap of 2.79 eV, against a gap of 2.15 eV in r²SCAN with spin–orbit coupling.", "Within 0.3 eV of their bottom, the conduction bands have minima at Γ (one valley). Near the valence band's top the fit misses one of HSE06's own levels by 41 meV.", "The values without an axis are for grains of all orientations side by side. It can conduct under 5% as well along b and along c as it does at best, so the coefficient there is of little use.", "The remaining notes are on the crystal's structure and ground state.", "The crystal's relaxation began in space group Pm with 23 atoms in the primitive cell, and ended within 0.03 Å of the higher symmetry of space group Amm2.", "Without spin–orbit coupling, a wide gap in r²SCAN of an oxide of Bi is typically within about 10% of the measured edge of absorption."]}, "run_times": {"this_property": ["r²SCAN+SOC single point with band energies, 15 runs (23 atoms, 24 k-points): from 31 s (bands at 7 k-points) to 2.2 min (bands at 64 k-points) on 16 vCPUs (AMD EPYC), summing to 21 min.", "Gaussian-process model of a hybrid's correction to the bands, 4 runs: 6 to 10 s each on 4 vCPUs (AMD EPYC), summing to 32 s.", "HSE06+SOC single point with band energies, 6 runs (23 atoms, 12 k-points, light settings): from 2.3 min (bands at 6 k-points) to 3.3 min (bands at 9 k-points) on 32 vCPUs (AMD EPYC), summing to 16 min.", "BoltzTraP2, band interpolation and Boltzmann transport (23 atoms, 18 bands, 669 irreducible k-points): 39 s on 4 vCPUs (AMD EPYC).", "BoltzTraP2, band interpolation and search for valleys (23 atoms, 18 bands, 669 irreducible k-points): 28 s on 4 vCPUs (AMD EPYC).", "Together these used 14 vCPU-hours."]}}